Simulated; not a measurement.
{"material": "Ge/Si₀.₁₂₅Ge₀.₈₇₅ on Ge(110)", "family": "junctions of silicon, germanium and tin", "design": {"substrate": "Ge", "face": "110", "first": "Ge", "second": "Si0.125Ge0.875"}, "junction": "Ge/Si₀.₁₂₅Ge₀.₈₇₅ on Ge(110)", "substrate": "Ge", "face": "110", "method": "VASP. Each layer is strained to the substrate's lattice and relaxed in r²SCAN+rVV10. Its band edges are HSE06's, plus the shift that spin–orbit coupling gives the valence edge in r²SCAN. A superlattice of the two, relaxed in r²SCAN, lines them up. An alloy's conduction edge is the centre of its lowest unfolded valley. Its valence edge comes from the centre of its cell's three top levels, split again by the standard three-band formula, with its parents' calculated splitting under this strain and the cell's own strength of spin–orbit coupling.", "check_against_measurements": {"summary": "Against 19 measured junctions on (001), the barrier for holes missed by 0.10 eV on average, which passed narrowly. Most were measured by only one laboratory each, 17 have pure silicon as one side, and only three differ in tin, by up to 10%. The four barriers for electrons all join silicon to alloys with at most 35% germanium, so those in germanium-rich or tin alloys are unchecked, as are junctions of germanium with its tin alloys, the (110) face and the gaps.", "properties": {"barrier for holes": {"bar": "met", "least_change_taken_as_resolved": "0.2 eV"}, "barrier for electrons": {"bar": "missed, with only four measured junctions against the six needed, though those were 0.05 eV off on average", "least_change_taken_as_resolved": "0.2 eV"}}}, "limits": "The atoms are at rest and the interfaces abrupt. Each layer is taken as coherent and uniform, whether or not it could be grown so. This method's gaps are mostly too small, by up to about 0.3 eV in cubic III–V compounds, 0.5 in cubic II–VI ones and 0.9 in ZnO, so it can close a narrow gap that is really open. Against the centre of the top levels in cells of 256 atoms, in r²SCAN without spin–orbit coupling, an alloy's valence edge was mostly within 0.04 eV, but up to 0.12 too low in alloys of very unlike anions, whose highest, partly localised level lay up to 0.18 above it. The small cell also mixes the valleys, so the conduction edge can lie 0.3 eV above the cell's lowest level, and is then uncertain by about 0.1.", "definition": "A barrier is the step in energy that a carrier meets in passing from the first layer into the second, as the mean of the superlattice's two interfaces. For electrons it is the second layer's conduction edge less the first's, and for holes the first layer's valence edge less the second's.", "barriers_eV": {"HSE06": {"electrons": -0.038, "holes": 0.063}, "HSE06 with spin–orbit coupling": {"electrons": -0.038, "holes": 0.089}}, "alignment_as_calculated": "of type II, with electrons in the second layer and holes in the first, whose edges lie 0.68 eV apart, though its smaller barrier is near enough to zero for the method's error to change the type", "first_layer": {"material": "Ge", "cell": "four atoms", "unstrained_a_by_Vegards_law_A": 5.65, "mean_strain_in_plane_percent": 0.0, "strain_along_growth_axis_percent": -0.0, "mean_tensile_stress_in_plane_GPa": -0.1, "mean_bond_lengths_A": {"Ge–Ge": 2.447}, "band_gap_eV": {"HSE06": 0.812, "HSE06 with spin–orbit coupling": 0.716}, "HSE06_valleys_above_conduction_edge_eV": {"L": [-0.0, -0.0, 0.0, 0.0], "Γ": [0.09], "Δ": [0.24, 0.24, 0.24], "X": [0.44, 0.44, 0.44]}, "r2SCAN_splitting_of_top_two_valence_bands_eV": 0.0, "structure_before_relaxing": {"cell_A": [[3.995, 0.0, 0.0], [0.0, 5.65, 0.0], [0.0, 0.0, 3.995]], "symbols": ["Ge", "Ge", "Ge", "Ge"], "positions_A": [[0.0, 0.0, 0.999], [0.0, 1.412, 2.996], [1.998, 2.825, 2.996], [1.998, 4.238, 0.999]]}, "structure_after_relaxing": {"cell_A": [[3.995, 0.0, 0.0], [0.0, 5.65, 0.0], [0.0, 0.0, 3.995]], "symbols": ["Ge", "Ge", "Ge", "Ge"], "positions_A": [[0.0, 0.0, 0.999], [0.0, 1.412, 2.996], [1.998, 2.825, 2.996], [1.998, 4.238, 0.999]]}}, "second_layer": {"material": "Si0.125Ge0.875", "cell": "one special quasirandom structure of 32 atoms", "unstrained_a_by_Vegards_law_A": 5.623, "mean_strain_in_plane_percent": 0.48, "strain_along_growth_axis_percent": -0.28, "mean_tensile_stress_in_plane_GPa": 0.9, "mean_bond_lengths_A": {"Ge–Ge": 2.45, "Si–Ge": 2.412, "Si–Si": 2.372}, "band_gap_eV": {"HSE06": 0.837, "HSE06 with spin–orbit coupling": 0.767}, "HSE06_valleys_above_conduction_edge_eV": {"L": [0.02, 0.0, 0.09, 0.09], "Δ": [0.16, 0.16, 0.18], "X": [0.32, 0.29, 0.28], "Γ": [0.31]}, "splitting_of_top_two_valence_bands_from_its_parents_under_this_strain_eV": 0.04, "small_cells_own_highest_level_above_the_valence_edge_eV": 0.006, "structure_before_relaxing": {"cell_A": [[7.99, 0.0, 0.0], [0.0, 11.3, 0.0], [0.0, 0.0, 7.929]], "symbols": ["Si", "Si", "Ge", "Ge", "Ge", "Ge", "Ge", "Si", "Ge", "Ge", "Ge", "Ge", "Ge", "Ge", "Ge", "Si", "Ge", "Ge", "Ge", "Ge", "Ge", "Ge", "Ge", "Ge", "Ge", "Ge", "Ge", "Ge", "Ge", "Ge", "Ge", "Ge"], "positions_A": [[0.0, 0.0, 0.991], [0.0, 1.412, 2.973], [1.998, 2.825, 2.973], [1.998, 4.238, 0.991], [0.0, 0.0, 4.956], [0.0, 1.412, 6.938], [1.998, 2.825, 6.938], [1.998, 4.238, 4.956], [0.0, 5.65, 0.991], [0.0, 7.062, 2.973], [1.998, 8.475, 2.973], [1.998, 9.888, 0.991], [0.0, 5.65, 4.956], [0.0, 7.062, 6.938], [1.998, 8.475, 6.938], [1.998, 9.888, 4.956], [3.995, 0.0, 0.991], [3.995, 1.412, 2.973], [5.993, 2.825, 2.973], [5.993, 4.238, 0.991], [3.995, 0.0, 4.956], [3.995, 1.412, 6.938], [5.993, 2.825, 6.938], [5.993, 4.238, 4.956], [3.995, 5.65, 0.991], [3.995, 7.062, 2.973], [5.993, 8.475, 2.973], [5.993, 9.888, 0.991], [3.995, 5.65, 4.956], [3.995, 7.062, 6.938], [5.993, 8.475, 6.938], [5.993, 9.888, 4.956]]}, "structure_after_relaxing": {"cell_A": [[7.99, 0.0, 0.0], [0.0, 11.3, 0.0], [0.0, 0.0, 7.93]], "symbols": ["Si", "Si", "Ge", "Ge", "Ge", "Ge", "Ge", "Si", "Ge", "Ge", "Ge", "Ge", "Ge", "Ge", "Ge", "Si", "Ge", "Ge", "Ge", "Ge", "Ge", "Ge", "Ge", "Ge", "Ge", "Ge", "Ge", "Ge", "Ge", "Ge", "Ge", "Ge"], "positions_A": [[0.005, 0.026, 1.017], [0.008, 1.393, 2.956], [1.965, 2.816, 2.996], [1.993, 4.234, 0.995], [0.028, -0.003, 4.929], [0.009, 1.393, 6.957], [1.991, 2.84, 6.915], [1.989, 4.227, 4.951], [0.005, 5.654, 0.991], [0.009, 7.066, 2.982], [1.994, 8.502, 2.997], [1.966, 9.92, 0.996], [0.028, 5.624, 4.956], [0.009, 7.066, 6.93], [1.989, 8.508, 6.917], [1.993, 9.896, 4.952], [3.99, 0.004, 0.992], [3.986, 1.416, 2.982], [6.024, 2.786, 2.974], [5.997, 4.233, 0.995], [3.967, -0.025, 4.956], [3.985, 1.416, 6.931], [5.997, 2.809, 6.938], [6.002, 4.227, 4.952], [3.99, 5.648, 0.995], [3.986, 7.071, 2.978], [5.997, 8.472, 2.975], [6.024, 9.919, 0.996], [3.968, 5.618, 4.952], [3.986, 7.072, 6.934], [6.002, 8.478, 6.939], [5.997, 9.896, 4.953]]}}, "superlattice_before_relaxing": {"cell_A": [[7.99, 0.0, 0.0], [0.0, 11.3, 0.0], [0.0, 0.0, 31.841]], "symbols": ["Ge", "Ge", "Ge", "Ge", "Ge", "Ge", "Ge", "Ge", "Ge", "Ge", "Ge", "Ge", "Ge", "Ge", "Ge", "Ge", "Ge", "Ge", "Ge", "Ge", "Ge", "Ge", "Ge", "Ge", "Ge", "Ge", "Ge", "Ge", "Ge", "Ge", "Ge", "Ge", "Ge", "Ge", "Ge", "Ge", "Ge", "Ge", "Ge", "Ge", "Ge", "Ge", "Ge", "Ge", "Ge", "Ge", "Ge", "Ge", "Ge", "Ge", "Ge", "Ge", "Ge", "Ge", "Ge", "Ge", "Ge", "Ge", "Ge", "Ge", "Ge", "Ge", "Ge", "Ge", "Si", "Si", "Ge", "Ge", "Ge", "Ge", "Ge", "Si", "Ge", "Ge", "Ge", "Ge", "Ge", "Ge", "Ge", "Si", "Ge", "Ge", "Ge", "Ge", "Ge", "Ge", "Ge", "Ge", "Ge", "Ge", "Ge", "Ge", "Ge", "Ge", "Ge", "Ge", "Si", "Si", "Ge", "Ge", "Ge", "Ge", "Ge", "Si", "Ge", "Ge", "Ge", "Ge", "Ge", "Ge", "Ge", "Si", "Ge", "Ge", "Ge", "Ge", "Ge", "Ge", "Ge", "Ge", "Ge", "Ge", "Ge", "Ge", "Ge", "Ge", "Ge", "Ge"], "positions_A": [[7.99, 0.0, 0.999], [7.99, 1.412, 2.996], [1.998, 2.825, 2.996], [1.998, 4.238, 0.999], [7.99, 0.0, 4.994], [7.99, 1.412, 6.992], [1.998, 2.825, 6.992], [1.998, 4.238, 4.994], [7.99, 0.0, 8.989], [7.99, 1.412, 10.987], [1.998, 2.825, 10.987], [1.998, 4.238, 8.989], [7.99, 0.0, 12.984], [7.99, 1.412, 14.982], [1.998, 2.825, 14.982], [1.998, 4.238, 12.984], [7.99, 5.65, 0.999], [7.99, 7.062, 2.996], [1.998, 8.475, 2.996], [1.998, 9.888, 0.999], [7.99, 5.65, 4.994], [7.99, 7.062, 6.992], [1.998, 8.475, 6.992], [1.998, 9.888, 4.994], [7.99, 5.65, 8.989], [7.99, 7.062, 10.987], [1.998, 8.475, 10.987], [1.998, 9.888, 8.989], [7.99, 5.65, 12.984], [7.99, 7.062, 14.982], [1.998, 8.475, 14.982], [1.998, 9.888, 12.984], [3.995, 0.0, 0.999], [3.995, 1.412, 2.996], [5.993, 2.825, 2.996], [5.993, 4.238, 0.999], [3.995, 0.0, 4.994], [3.995, 1.412, 6.992], [5.993, 2.825, 6.992], [5.993, 4.238, 4.994], [3.995, 0.0, 8.989], [3.995, 1.412, 10.987], [5.993, 2.825, 10.987], [5.993, 4.238, 8.989], [3.995, 0.0, 12.984], [3.995, 1.412, 14.982], [5.993, 2.825, 14.982], [5.993, 4.238, 12.984], [3.995, 5.65, 0.999], [3.995, 7.062, 2.996], [5.993, 8.475, 2.996], [5.993, 9.888, 0.999], [3.995, 5.65, 4.994], [3.995, 7.062, 6.992], [5.993, 8.475, 6.992], [5.993, 9.888, 4.994], [3.995, 5.65, 8.989], [3.995, 7.062, 10.987], [5.993, 8.475, 10.987], [5.993, 9.888, 8.989], [3.995, 5.65, 12.984], [3.995, 7.062, 14.982], [5.993, 8.475, 14.982], [5.993, 9.888, 12.984], [0.005, 0.026, 16.998], [0.008, 1.393, 18.937], [1.965, 2.816, 18.976], [1.993, 4.234, 16.976], [0.028, 11.297, 20.91], [0.009, 1.393, 22.938], [1.991, 2.84, 22.896], [1.989, 4.227, 20.931], [0.005, 5.654, 16.972], [0.009, 7.066, 18.963], [1.994, 8.502, 18.977], [1.966, 9.92, 16.977], [0.028, 5.624, 20.937], [0.009, 7.066, 22.911], [1.989, 8.508, 22.897], [1.993, 9.896, 20.933], [3.99, 0.004, 16.972], [3.986, 1.416, 18.962], [6.024, 2.786, 18.955], [5.997, 4.233, 16.976], [3.967, 11.275, 20.936], [3.985, 1.416, 22.911], [5.997, 2.809, 22.918], [6.002, 4.227, 20.932], [3.99, 5.648, 16.976], [3.986, 7.071, 18.959], [5.997, 8.472, 18.956], [6.024, 9.919, 16.977], [3.968, 5.618, 20.932], [3.986, 7.072, 22.915], [6.002, 8.478, 22.92], [5.997, 9.896, 20.934], [0.005, 0.026, 24.928], [0.008, 1.393, 26.867], [1.965, 2.816, 26.906], [1.993, 4.234, 24.906], [0.028, 11.297, 28.839], [0.009, 1.393, 30.867], [1.991, 2.84, 30.826], [1.989, 4.227, 28.861], [0.005, 5.654, 24.902], [0.009, 7.066, 26.893], [1.994, 8.502, 26.907], [1.966, 9.92, 24.907], [0.028, 5.624, 28.867], [0.009, 7.066, 30.841], [1.989, 8.508, 30.827], [1.993, 9.896, 28.863], [3.99, 0.004, 24.902], [3.986, 1.416, 26.892], [6.024, 2.786, 26.885], [5.997, 4.233, 24.906], [3.967, 11.275, 28.866], [3.985, 1.416, 30.841], [5.997, 2.809, 30.848], [6.002, 4.227, 28.862], [3.99, 5.648, 24.906], [3.986, 7.071, 26.889], [5.997, 8.472, 26.886], [6.024, 9.919, 24.907], [3.968, 5.618, 28.862], [3.986, 7.072, 30.845], [6.002, 8.478, 30.85], [5.997, 9.896, 28.863]]}, "superlattice_after_relaxing": {"cell_A": [[7.99, 0.0, 0.0], [0.0, 11.3, 0.0], [0.0, 0.0, 31.841]], "symbols": ["Ge", "Ge", "Ge", "Ge", "Ge", "Ge", "Ge", "Ge", "Ge", "Ge", "Ge", "Ge", "Ge", "Ge", "Ge", "Ge", "Ge", "Ge", "Ge", "Ge", "Ge", "Ge", "Ge", "Ge", "Ge", "Ge", "Ge", "Ge", "Ge", "Ge", "Ge", "Ge", "Ge", "Ge", "Ge", "Ge", "Ge", "Ge", "Ge", "Ge", "Ge", "Ge", "Ge", "Ge", "Ge", "Ge", "Ge", "Ge", "Ge", "Ge", "Ge", "Ge", "Ge", "Ge", "Ge", "Ge", "Ge", "Ge", "Ge", "Ge", "Ge", "Ge", "Ge", "Ge", "Si", "Si", "Ge", "Ge", "Ge", "Ge", "Ge", "Si", "Ge", "Ge", "Ge", "Ge", "Ge", "Ge", "Ge", "Si", "Ge", "Ge", "Ge", "Ge", "Ge", "Ge", "Ge", "Ge", "Ge", "Ge", "Ge", "Ge", "Ge", "Ge", "Ge", "Ge", "Si", "Si", "Ge", "Ge", "Ge", "Ge", "Ge", "Si", "Ge", "Ge", "Ge", "Ge", "Ge", "Ge", "Ge", "Si", "Ge", "Ge", "Ge", "Ge", "Ge", "Ge", "Ge", "Ge", "Ge", "Ge", "Ge", "Ge", "Ge", "Ge", "Ge", "Ge"], "positions_A": [[7.993, -0.001, 0.988], [7.989, 1.414, 2.989], [1.998, 2.825, 2.99], [1.999, 4.24, 0.994], [7.99, 0.005, 4.992], [7.991, 1.414, 6.996], [1.997, 2.829, 6.992], [1.997, 4.239, 4.99], [7.99, 0.005, 9.0], [7.99, 1.418, 11.004], [1.998, 2.831, 10.993], [1.997, 4.24, 8.992], [7.99, 0.001, 13.003], [7.988, 1.39, 15.025], [1.991, 2.816, 14.987], [1.996, 4.24, 12.995], [7.993, 5.653, 1.003], [7.988, 7.065, 2.999], [1.997, 8.475, 2.992], [1.999, 9.886, 0.992], [7.99, 5.653, 4.995], [7.991, 7.065, 6.993], [1.997, 8.48, 6.991], [1.997, 9.89, 4.99], [7.99, 5.653, 8.99], [7.99, 7.065, 10.988], [1.997, 8.477, 10.991], [1.997, 9.89, 8.993], [7.99, 5.654, 12.984], [7.988, 7.068, 14.977], [1.99, 8.487, 14.994], [1.998, 9.89, 12.989], [3.993, 0.002, 1.001], [3.997, 1.414, 2.997], [5.992, 2.831, 2.995], [5.992, 4.24, 0.994], [3.995, 0.004, 4.995], [3.995, 1.415, 6.993], [5.993, 2.828, 6.994], [5.993, 4.239, 4.995], [3.995, 0.004, 8.992], [3.994, 1.416, 10.989], [5.991, 2.83, 10.991], [5.993, 4.24, 8.992], [3.995, 0.003, 12.984], [3.997, 1.415, 14.978], [5.999, 2.822, 14.983], [5.994, 4.24, 12.99], [3.993, 5.657, 0.997], [3.997, 7.065, 2.997], [5.993, 8.481, 2.996], [5.991, 9.885, 0.992], [3.995, 5.653, 4.995], [3.995, 7.066, 6.994], [5.993, 8.479, 6.994], [5.993, 9.891, 4.995], [3.995, 5.653, 8.993], [3.995, 7.063, 10.993], [5.992, 8.476, 10.99], [5.992, 9.891, 8.993], [3.995, 5.658, 12.998], [3.997, 7.078, 14.996], [6.0, 8.493, 14.99], [5.992, 9.89, 12.985], [0.002, 0.026, 17.01], [0.01, 1.391, 18.943], [1.964, 2.815, 18.981], [1.992, 4.23, 16.979], [0.029, 11.293, 20.909], [0.009, 1.39, 22.934], [1.991, 2.837, 22.895], [1.989, 4.224, 20.934], [0.003, 5.651, 16.967], [0.012, 7.063, 18.961], [1.994, 8.502, 18.981], [1.964, 9.922, 16.982], [0.029, 5.62, 20.935], [0.01, 7.063, 22.909], [1.989, 8.505, 22.896], [1.992, 9.893, 20.935], [3.992, 0.001, 16.97], [3.984, 1.414, 18.96], [6.025, 2.78, 18.956], [5.998, 4.23, 16.98], [3.966, 11.271, 20.934], [3.985, 1.413, 22.909], [5.998, 2.806, 22.917], [6.001, 4.224, 20.931], [3.993, 5.641, 16.977], [3.984, 7.068, 18.958], [5.997, 8.466, 18.956], [6.026, 9.921, 16.984], [3.967, 5.615, 20.931], [3.986, 7.069, 22.913], [6.002, 8.476, 22.918], [5.998, 9.893, 20.932], [0.006, 0.023, 24.918], [0.009, 1.388, 26.851], [1.964, 2.81, 26.902], [1.994, 4.231, 24.905], [0.029, 11.296, 28.82], [0.012, 1.412, 30.826], [1.997, 2.848, 30.82], [1.991, 4.224, 28.852], [0.006, 5.652, 24.901], [0.01, 7.064, 26.894], [1.994, 8.501, 26.905], [1.965, 9.918, 24.904], [0.03, 5.619, 28.868], [0.012, 7.06, 30.845], [1.996, 8.498, 30.813], [1.992, 9.895, 28.858], [3.99, 0.001, 24.901], [3.987, 1.412, 26.891], [6.026, 2.781, 26.881], [5.998, 4.231, 24.904], [3.967, 11.272, 28.867], [3.983, 1.412, 30.845], [5.993, 2.81, 30.847], [6.001, 4.224, 28.857], [3.99, 5.645, 24.903], [3.986, 7.071, 26.884], [5.998, 8.471, 26.884], [6.025, 9.917, 24.905], [3.967, 5.609, 28.849], [3.984, 7.057, 30.83], [5.995, 8.461, 30.841], [5.999, 9.894, 28.863]]}, "run_times": ["r²SCAN+rVV10 relaxation of a strained layer in VASP, 2 runs (4 to 32 atoms): 65 to 2,198 s each on 16 vCPUs (Intel Xeon).", "r²SCAN and HSE06 levels of a strained layer in VASP, 2 runs (4 to 32 atoms): 246 to 4,660 s each on 16 vCPUs (AMD EPYC, Intel Xeon).", "r²SCAN levels of a strained layer, without and with spin–orbit coupling, in VASP, 2 runs (4 to 32 atoms): 62 to 1,088 s each on 16 vCPUs (AMD EPYC, Intel Xeon).", "r²SCAN relaxation of the superlattice in VASP (128 atoms): 1,592 s on 60 vCPUs (Intel Xeon)."]}